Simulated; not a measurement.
{"formula": "MgCdSeS", "space_group": "R3m", "property": "Seebeck coefficient against doping and temperature", "of": {"carriers": "holes"}, "method": {"name": "Boltzmann equation at a constant relaxation time, on r²SCAN's bands with spin–orbit coupling and without rVV10", "program": "The DFT code and BoltzTraP2 26.3.1", "known_error": "In our only tests with gaps over 1 eV in r²SCAN, on three oxides and TiCoSb, whose gaps reach 2.2 eV, it fell short of all 14 measured coefficients, typically by a third."}, "notes": ["BoltzTraP2 interpolated the bands from 120 k-points that symmetry leaves distinct, and misses further points near the edges by about 1 meV.", "Each mass is that of one parabolic band with as many holes and the same conductivity or Seebeck coefficient.", "While one sign of carrier conducts, the coefficient depends on how the relaxation time changes with energy, and not on its length. The second set of values has scattering in proportion to the density of states, which in doped crystals missed measurements by more, nearly always falling short, and sometimes had the wrong sign.", "Doping only moves the Fermi level in the static crystal's bands, which is crude at 10²¹ per cm³. Phonon drag and polarons are left out, and whether the crystal can be so doped or so heated isn't calculated.", "The remaining notes are on the crystal's structure and ground state.", "The gap in r²SCAN+rVV10 is typically 20 to 30% too narrow, by our tests."], "caution": "Some of these results are doubtful; see the notes after them.", "values": {"net_doping_per_cm3": [1e+18, 1e+19, 1e+20, 1e+21], "seebeck_coefficient_microvolt_per_K": {"300 K": [482, 289, 124, 50], "600 K": [591, 395, 210, 91], "900 K": [662, 464, 274, 124]}, "seebeck_coefficient_with_scattering_by_density_of_states_microvolt_per_K": {"300 K": [402, 212, 66, 22], "600 K": [514, 317, 139, 48], "900 K": [582, 384, 197, 73]}, "seebeck_coefficient_by_axis_microvolt_per_K": {"a": {"300 K": [483, 290, 124, 50], "600 K": [592, 395, 210, 91], "900 K": [662, 464, 273, 123]}, "c": {"300 K": [453, 259, 97, 52], "600 K": [575, 379, 204, 99], "900 K": [670, 474, 289, 162]}}, "conductivity_over_relaxation_time_1e18_per_ohm_m_s": {"300 K": [0.045, 0.43, 3.6, 21], "600 K": [0.033, 0.32, 2.9, 22], "900 K": [0.027, 0.27, 2.6, 21]}, "conductivity_over_relaxation_time_by_axis_1e18_per_ohm_m_s": {"a": {"300 K": [0.066, 0.64, 5.3, 31], "600 K": [0.048, 0.47, 4.3, 32], "900 K": [0.04, 0.4, 3.8, 32]}, "c": {"300 K": [0.0028, 0.026, 0.17, 1.1], "600 K": [0.0017, 0.016, 0.14, 1.1], "900 K": [0.0014, 0.013, 0.13, 1.2]}}, "fermi_level_below_the_valence_band_top_eV": {"300 K": [-0.08, -0.02, 0.06, 0.26], "600 K": [-0.23, -0.11, 0.02, 0.25], "900 K": [-0.4, -0.22, -0.04, 0.23]}, "conductivity_mass_in_electron_masses": {"300 K": [0.63, 0.65, 0.79, 1.3], "600 K": [0.87, 0.88, 0.96, 1.3], "900 K": [1.0, 1.0, 1.1, 1.3]}, "seebeck_mass_in_electron_masses": {"300 K": [0.92, 0.93, 1.0, 1.7], "600 K": [1.1, 1.1, 1.1, 1.6], "900 K": [1.2, 1.2, 1.3, 1.6]}, "highest_power_factor_over_relaxation_time_1e10_W_per_m_K2_s": {"300 K": 5.6, "600 K": 18, "900 K": 33}, "doping_at_that_power_factor_per_cm3": {"300 K": 7e+19, "600 K": 1e+21, "900 K": 1e+21}, "seebeck_coefficient_at_that_power_factor_microvolt_per_K": {"300 K": 148, "600 K": 91, "900 K": 124}, "with_a_coefficient_of_at_least_100_microvolt_per_K": {"highest_power_factor_over_relaxation_time_1e10_W_per_m_K2_s": {"600 K": 17}, "doping_at_that_power_factor_per_cm3": {"600 K": 7e+20}, "seebeck_coefficient_at_that_power_factor_microvolt_per_K": {"600 K": 101}}, "gap_of_these_bands_eV": 1.81}, "structure": {"cell": {"a": 4.15, "c": 20.441}, "sites": [["Mg", "3a", 0, 0, 0], ["Cd", "3a", 0, 0, 0.4907], ["Se", "3a", 0, 0, 0.8745], ["S", "3a", 0, 0, 0.3667]], "relaxed_in": "r²SCAN+rVV10", "starting_structure": "a calculated one from the Alexandria database"}, "ground_state": {"method": "r²SCAN+rVV10", "program": "dft", "energy_above_hull_meV_per_atom": 68, "magnetic_order": "none"}, "notes_on_the_results": {"notes": ["The bands have a gap of 1.81 eV, against a gap of 1.92 eV without spin–orbit coupling.", "Within 0.3 eV of their top, the valence bands have maxima at Γ (one valley) and at Γ (one valley, 0.20 eV lower).", "The values without an axis are for grains of all orientations side by side. It can conduct under 5% as well along c as it does at best, so the coefficient there is of little use.", "The highest power factor is sought among the dopings of 10¹⁷ to 10²¹ per cm³ that give the coefficient the carriers' own sign, and leave the Fermi level within 0.5 eV of the gap. At 600 and 900 K it is still rising at one of those limits. At 600 K its coefficient is under 100 μV/K in size, so the carriers' own conduction of heat would leave a poor thermoelectric."]}, "run_times": {"this_property": ["r²SCAN single point, 2 runs (4 atoms): 5 s (108 k-points) and 8 s (392 k-points) on 4 vCPUs (AMD EPYC).", "r²SCAN single point with band energies, 2 runs (4 atoms, 108 k-points): 4 s (bands at 68 k-points) and 4 s (bands at 3 k-points) on 4 vCPUs (AMD EPYC).", "r²SCAN+SOC single point with band energies, 4 runs (4 atoms, 108 k-points): from 8 s (bands at 3 k-points) to 16 s (bands at 41 k-points) on 4 vCPUs (AMD EPYC), summing to 52 s.", "BoltzTraP2, band interpolation and Boltzmann transport (4 atoms, 8 bands, 120 irreducible k-points): 14 s on 4 vCPUs (AMD EPYC).", "BoltzTraP2, band interpolation and search for valleys (4 atoms, 8 bands, 120 irreducible k-points): 14 s on 4 vCPUs (AMD EPYC).", "Together these used 6.7 vCPU-minutes."]}}